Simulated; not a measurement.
{"formula": "InGa5As4", "space_group": "R3m", "property": "orbital make-up of the electronic states", "method": {"name": "r²SCAN+rVV10, with Löwdin's projections of the states", "program": "our DFT code", "known_error": "In our tests on 61 crystals, our DFT code and VASP agreed within 0.05 eV on a centre and 1 point on a share nine times in ten, but another choice of orbitals often changes a share by 10 to 60% of itself, and typically moves a centre by 0.1 eV, or by 0.3 for an early metal's d and 0.7 for a metal's p."}, "notes": ["Our DFT code projects the states on free atoms' orbitals, made orthogonal by Löwdin's method, and our own script averages over energy, so counts and shares are approximate.", "A shell's centre is the mean energy of the middle 80% of its filled states, over all its element's atoms, and its marks are the means around their 10% and 90% points. Its count includes its share of the bonds, so a formally empty shell has one too.", "Energies are from the Fermi level, and states are counted down to −17 eV. A shell may have gaps between its marks, so its centre is a mean and needn't be a level. Weight in a distant band can pull a mark far out, and the centre too.", "Densities of states are of both spins, and are converged to about 5%, except beside narrow peaks and in dips. Those at the Fermi level are averaged over about 0.1 eV, so beside a steep edge they take in its tail.", "The rest of the states lies in shells that aren't named, such as most elements' outer s, or in no orbital, as between the atoms.", "These states are calculated without spin–orbit coupling, which would split In 5p."], "structure": {"cell": {"a": 3.966, "c": 51.938}, "sites": [["In", "3a", 0, 0, 0], ["Ga", "3a", 0, 0, 0.0508], ["Ga", "3a", 0, 0, 0.24], ["Ga", "3a", 0, 0, 0.4475], ["Ga", "3a", 0, 0, 0.6363], ["Ga", "3a", 0, 0, 0.8437], ["As", "3a", 0, 0, 0.1931], ["As", "3a", 0, 0, 0.4006], ["As", "3a", 0, 0, 0.5897], ["As", "3a", 0, 0, 0.7968]], "relaxed_in": "r²SCAN+rVV10", "starting_structure": "a calculated one from the Materials Project"}, "values": {"filled_shells": {"In 5s": {"electrons_per_atom": 1.1, "centre_eV": -5.23, "lower_mark_eV": -8.1, "upper_mark_eV": -1.9}, "In 5p": {"electrons_per_atom": 1.8, "centre_eV": -2.84, "lower_mark_eV": -7.4, "upper_mark_eV": -0.5}, "Ga 4s": {"electrons_per_atom": 1.1, "centre_eV": -6.87, "lower_mark_eV": -11.9, "upper_mark_eV": -3.2}, "Ga 4p": {"electrons_per_atom": 1.9, "centre_eV": null, "lower_mark_eV": null, "upper_mark_eV": -1.0}, "As 4s": {"electrons_per_atom": 1.4, "centre_eV": -11.2, "lower_mark_eV": -13.0, "upper_mark_eV": -6.7}, "As 4p": {"electrons_per_atom": 3.6, "centre_eV": -3.29, "lower_mark_eV": -6.7, "upper_mark_eV": -1.1}}, "states_at_the_fermi_level_per_eV_per_atom": 0.075, "mean_states_per_eV_per_atom_in_ranges_from_the_fermi_level": {"−1.5 to 0 eV": 0.32, "−0.3 to 0 eV": 0.11, "0 to 0.3 eV": 0.073, "0 to 1.5 eV": 0.089}, "shares_at_the_fermi_level_percent": {"Ga 4p": 43, "In 5p": 37, "As 4p": 8, "Ga 4s": 6, "In 5s": 3, "As 4s": 1, "the rest": 2}, "states_at_the_fermi_level_per_eV_per_atom_of_its_element": {"In 5s": 0.022, "In 5p": 0.28, "Ga 4s": 0.01, "Ga 4p": 0.065, "As 4s": 0.002, "As 4p": 0.016}}, "ground_state": {"method": "r²SCAN+rVV10", "program": "our DFT code", "energy_above_hull_meV_per_atom": 61, "magnetic_order": "none"}, "notes_on_the_results": {"notes": ["Part of Ga 4p lies far down, among the s bands, which pull its lower mark down to −11.5 eV, and can pull its centre too, which comes out at −4.21 eV, so neither is given as a value.", "Within 1.5 eV of the Fermi level the density of states, per eV and atom and averaged over about 0.1 eV, is highest (0.54) at −0.95 eV. Within 1.5 eV of the Fermi level it is lowest (0.071) at +0.40 eV."]}, "run_times": {"this_property": ["Our DFT code, r²SCAN+rVV10 single point with density of states (10 atoms, 10×10×10 k-mesh, 19×19×19 k-mesh for the density of states): 2.3 min on 16 vCPUs (AMD EPYC)."]}}